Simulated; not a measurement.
{"formula": "VCl3", "space_group": "R-3", "property": "relaxed structure and ground state", "method": {"name": "PBE0", "program": "dft", "in_general": "The crystal is relaxed with density functional theory in a plane-wave PAW code, using PBE0, a hybrid functional with a quarter of exact exchange, with spin. DFT starts from a learned potential's guess (PET-MAD or PET-OMat) where that lies near the starting structure, and from the starting structure too where the guess goes far. A few collinear magnetic orders are tried wherever a moment survives, and the relaxation keeps the starting symmetry unless such an order lowers it. All this is at 0 K, for perfectly ordered crystals, without zero-point energy, spin–orbit coupling, a Hubbard U or long-range dispersion forces. Here r²SCAN relaxes each crystal first and searches its magnetic orders. PBE0 then relaxes it again on a coarser k-mesh, and its energy is corrected to the usual mesh by the change that r²SCAN shows between the two. In HSE06, where we tested it, that leaves an error of about 2 meV per atom in an insulator, and up to 20 in a metal. Where both functionals give a crystal no moments and a gap of over 0.15 eV, and r²SCAN shows that the coarser mesh displaces its structure, that is corrected in the same way."}, "caution": "Some of these results are doubtful; see the notes after them.", "values": {"volume_Å3_per_atom": 27.55, "density_g_per_cm3": 2.37, "band_gap_eV": 3.35, "least_direct_gap_eV": 3.35, "magnetic_order": "ferromagnetic", "net_spin_moment_μB_per_formula_unit": 2.0, "largest_atomic_spin_moment_μB": 1.75}, "structure": {"cell": {"a": 6.145, "c": 20.218}, "sites": [["V", "6c", 0, 0, 0.1667], ["Cl", "18f", 0, 0.3676, 0.4324]], "relaxed_in": "PBE0", "starting_structure": "a measured one from the Crystallography Open Database", "before_relaxation": {"space_group": "R-3", "cell": {"a": 6.012, "c": 17.34}, "sites": [["V", "6c", 0, 0, 0.1667], ["Cl", "18f", 0, 0.3333, 0.422]]}}, "measured": ["Measured at an unlisted temperature: a = 6.012 Å and c = 17.340 Å (Klemm and Krose, Zeitschrift für anorganische und allgemeine Chemie 253, 218, 1947; COD 1536707). Cells that old were often given in kX units, and so may be 0.2% too short. The relaxed volume is 21.8% larger. In the measured cell, the relaxed fractional coordinates put every atom within 0.28 Å of its measured place."], "notes_on_the_results": {"notes": ["Relaxed VCl₃: space group R-3, 8 atoms in the primitive cell, 27.55 Å³ per atom, 2.37 g/cm³", "Neighbours: V has 6 Cl at 2.38 Å [VCl₆ octahedron, angles 84 to 96°]. Cl has 2 V at 2.38 Å (96° apart). The shortest V–V distance is 3.55 Å.", "The strongest bonds, judged by their lengths, form layers, and the shortest contact between those is Cl–Cl at 4.45 Å.", "DFT ends in this structure both from the starting structure and from a learned potential's guess. Those two relaxations were in r²SCAN, from whose result PBE0 went on.", "Formation energy: −1.719 eV per atom, from bcc V (space group Im-3m) and Cl₂ molecules.", "Magnetism: undecided, since PBE0 can't rank its best parallel and opposed orders. The results here are for the one that is ferromagnetic, with a net moment of 2.00 μB per formula unit (μ₀M = 0.212 T). The moments within atomic spheres, whose radii are about 0.4 of each atom's shortest bond and so grow with it, are V 1.75 μB. r²SCAN searched the magnetic orders from 11 collinear starts, and its best with opposed spins was then relaxed in PBE0 too. In PBE0 that lies 1.2 meV per V above parallel spins, give or take 16 on these k-meshes, which is too little to rank them. r²SCAN favours opposed spins, so an order that wasn't run in PBE0 may lie lower than either. So that difference isn't given as the energy between orders. In r²SCAN itself, the best order with opposed spins lies 1.6 meV per V below parallel spins.", "This order strains the crystal by up to 1.4% and shifts atoms by up to 0.03 Å, which is averaged out in the structure above. Before that averaging, V has 6 Cl (2 at 2.35, 2 at 2.39 and 2 at 2.41 Å).", "r²SCAN had relaxed the crystal to 24.48 Å³ per atom.", "Band gap (PBE0): 3.35 eV, direct, at the zone-boundary point k = (0.5, 0, 0.5). Both edges belong to the majority spin. On this structure r²SCAN's gap is 0.60 eV, from the zone-boundary point k = (0.5, 0, 0.5) to a point near k = (0, 0.15, 0.42), and its least direct gap within one spin is 0.63 eV. Here k is in the reciprocal axes of the conventional cell."], "on_the_method": {"caveats": ["Its layers, chains or molecules are all but unbound in this functional, so its volume probably depends on where the relaxation stopped."]}}, "run_times": {"this_calculation": ["r²SCAN single point, 5 runs (spin-polarised): from 13 s (8 atoms, 4×4×4 k-mesh) to 35 s (16 atoms, 50 k-points, light settings) on 4 vCPUs (Intel Xeon), summing to 1.9 min.", "r²SCAN relaxation, 21 runs (spin-polarised): from 5 s (8 atoms, 200 k-points, 2 steps) to 2.7 min (32 atoms, 30 k-points, 14 steps) on 16 vCPUs, summing to 14 min.", "r²SCAN single point, 13 runs: from 4 s (8 atoms, 100 k-points, light settings) to 27 s (8 atoms, 6×6×6 k-mesh, spin-polarised) on 4 vCPUs, summing to 2.2 min.", "r²SCAN single point, 22 runs (spin-polarised): from 5 s (16 atoms, 32 k-points, light settings) to 35 s (32 atoms, 32 k-points, light settings) on 16 vCPUs, summing to 4.2 min.", "PBE0 single point, 2 runs (16 atoms, 32 k-points, spin-polarised): 56 to 71 s each on 32 vCPUs.", "PBE0 single point (8 atoms, 48 k-points, spin-polarised): 36 s on 16 vCPUs (AMD EPYC).", "PBEsol+U single point, 4 runs (16 atoms, 8 k-points, spin-polarised): 8 to 14 s each on 4 vCPUs (Intel Xeon), summing to 46 s.", "PBEsol+U search for the lowest filling of the orbitals, 2 runs (16 atoms, 8 k-points, spin-polarised, light settings): 58 to 91 s each on 4 vCPUs (Intel Xeon).", "PBE0 single point, 2 runs (16 atoms, 32 k-points, spin-polarised): 8.9 to 10 min each on 32 vCPUs.", "PBE0 relaxation, 2 runs (16 atoms, 32 k-points, spin-polarised): 4.7 min (8 steps) and 5.1 min (9 steps) on 32 vCPUs (Intel Xeon).", "PBE0 relaxation, 2 runs (16 atoms, 18 k-points, spin-polarised, 2 steps): 78 s to 2.0 min each on 16 vCPUs (Intel Xeon).", "r²SCAN single point with band energies, 2 runs (8 atoms, 180 k-points, spin-polarised): 17 s (bands at 38 k-points) and 35 s (bands at 341 k-points) on 16 vCPUs (Intel Xeon).", "PBE0 single point with band energies (8 atoms, 48 k-points, bands at 2 k-points, spin-polarised): 88 s on 16 vCPUs (Intel Xeon).", "Together these used 24 vCPU-hours."]}}